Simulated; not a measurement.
{"series": "A film of tetragonal (P4mm) PbTiO₃ (001), 17 cation planes thick, at the polar bulk's lattice, between Al(001) electrodes", "what_changes": "the film's endings", "about": "These values are gathered from the members' own records, and the series may have further members that aren't given here. A pair of members is compared in the methods that have both. The methods disagree on it if two put it in opposite orders, each by more than any stated margin, and it's otherwise too close to tell if one is within that margin. Signs are counted likewise. A percentage is null where the mean size is within the margin. Agreement between methods doesn't show that they're right.", "quantities": [{"quantity": "the electron barrier at the top electrode, with the polarisation pointing towards it, with HSE06's band edges, in eV", "methods_and_checks": ["Each is a shorted, periodic stack at 0 K, relaxed in r²SCAN+rVV10 in VASP from one domain, with interfaces that the learned potential PET-MAD proposed. The other methods are single points on that structure. The electrodes are strained onto the film, by amounts and in cells that can differ between members. An alloy is one ordered arrangement. A stack with an electrode of pure Fe, Co or Ni has collinear spin, and any other has no spin, even if it's magnetic. A barrier is the distance from the Fermi level to the film's band edge, extrapolated to its outermost cations along the straight line of the electrostatic potential at its middle's atoms, whose slope is the field. In a polar (001) fluorite that line is fitted with a tail from each face, which falls to 31% a plane, so its field is the one that the middle would have without the faces' distortions. The values with HSE06's edges are r²SCAN+rVV10's, moved by HSE06's shift of the edge in the film's bulk, so for one bulk their changes are r²SCAN+rVV10's own. These ideal interfaces miss our marks against measured ones, which are rough, oxidised and full of defects. Our 52 barriers with HSE06's edges are a mean of 0.6 eV (28%) off, counting three that we couldn't calculate as wholly wrong, and their changes between electrodes 0.47 eV (94%), with 71% of signs right. In GaN the Fermi level always came out too near the valence band, by up to 1.2 eV. In our own tests, HSE06 in the whole stack differed from its edges alone by a mean of 0.15 eV, and by up to 0.7 (25%). An electrode twice as thick moved two stacks' barriers by up to 0.07 eV (3%), and Quantum ESPRESSO matched VASP's PBEsol barriers to a mean of 0.01 eV (under 1%). Faces of nearly the same energy can have very different barriers, and the search can miss a lower one. Between HfO₂, Hf₀.₅Zr₀.₅O₂ and ZrO₂ on one electrode, beyond the usual shift between those films, 30% of the barriers differed by over 0.25 eV (14% of their mean), and the worst by 2.5 eV, which can reverse the change on switching. So such a difference may come from the face that was found, and not from the film or electrode."]}, {"quantity": "the electron barrier at the top electrode, with the polarisation pointing towards it, in eV", "methods_and_checks": ["Each is a shorted, periodic stack at 0 K, relaxed in r²SCAN+rVV10 in VASP from one domain, with interfaces that the learned potential PET-MAD proposed. The other methods are single points on that structure. The electrodes are strained onto the film, by amounts and in cells that can differ between members. An alloy is one ordered arrangement. A stack with an electrode of pure Fe, Co or Ni has collinear spin, and any other has no spin, even if it's magnetic. A barrier is the distance from the Fermi level to the film's band edge, extrapolated to its outermost cations along the straight line of the electrostatic potential at its middle's atoms, whose slope is the field. In a polar (001) fluorite that line is fitted with a tail from each face, which falls to 31% a plane, so its field is the one that the middle would have without the faces' distortions. These ideal interfaces miss our marks against measured ones, which are rough, oxidised and full of defects. Our 52 barriers with HSE06's edges are a mean of 0.6 eV (28%) off, counting three that we couldn't calculate as wholly wrong, and their changes between electrodes 0.47 eV (94%), with 71% of signs right. In GaN the Fermi level always came out too near the valence band, by up to 1.2 eV. In our own tests, HSE06 in the whole stack differed from its edges alone by a mean of 0.15 eV, and by up to 0.7 (25%). An electrode twice as thick moved two stacks' barriers by up to 0.07 eV (3%), and Quantum ESPRESSO matched VASP's PBEsol barriers to a mean of 0.01 eV (under 1%). Faces of nearly the same energy can have very different barriers, and the search can miss a lower one. Between HfO₂, Hf₀.₅Zr₀.₅O₂ and ZrO₂ on one electrode, beyond the usual shift between those films, 30% of the barriers differed by over 0.25 eV (14% of their mean), and the worst by 2.5 eV, which can reverse the change on switching. So such a difference may come from the face that was found, and not from the film or electrode."]}, {"quantity": "the electron barrier at the top electrode, with the polarisation pointing away from it, with HSE06's band edges, in eV", "methods_and_checks": ["Each is a shorted, periodic stack at 0 K, relaxed in r²SCAN+rVV10 in VASP from one domain, with interfaces that the learned potential PET-MAD proposed. The other methods are single points on that structure. The electrodes are strained onto the film, by amounts and in cells that can differ between members. An alloy is one ordered arrangement. A stack with an electrode of pure Fe, Co or Ni has collinear spin, and any other has no spin, even if it's magnetic. A barrier is the distance from the Fermi level to the film's band edge, extrapolated to its outermost cations along the straight line of the electrostatic potential at its middle's atoms, whose slope is the field. In a polar (001) fluorite that line is fitted with a tail from each face, which falls to 31% a plane, so its field is the one that the middle would have without the faces' distortions. The values with HSE06's edges are r²SCAN+rVV10's, moved by HSE06's shift of the edge in the film's bulk, so for one bulk their changes are r²SCAN+rVV10's own. These ideal interfaces miss our marks against measured ones, which are rough, oxidised and full of defects. Our 52 barriers with HSE06's edges are a mean of 0.6 eV (28%) off, counting three that we couldn't calculate as wholly wrong, and their changes between electrodes 0.47 eV (94%), with 71% of signs right. In GaN the Fermi level always came out too near the valence band, by up to 1.2 eV. In our own tests, HSE06 in the whole stack differed from its edges alone by a mean of 0.15 eV, and by up to 0.7 (25%). An electrode twice as thick moved two stacks' barriers by up to 0.07 eV (3%), and Quantum ESPRESSO matched VASP's PBEsol barriers to a mean of 0.01 eV (under 1%). Faces of nearly the same energy can have very different barriers, and the search can miss a lower one. Between HfO₂, Hf₀.₅Zr₀.₅O₂ and ZrO₂ on one electrode, beyond the usual shift between those films, 30% of the barriers differed by over 0.25 eV (14% of their mean), and the worst by 2.5 eV, which can reverse the change on switching. So such a difference may come from the face that was found, and not from the film or electrode."]}, {"quantity": "the electron barrier at the top electrode, with the polarisation pointing away from it, in eV", "methods_and_checks": ["Each is a shorted, periodic stack at 0 K, relaxed in r²SCAN+rVV10 in VASP from one domain, with interfaces that the learned potential PET-MAD proposed. The other methods are single points on that structure. The electrodes are strained onto the film, by amounts and in cells that can differ between members. An alloy is one ordered arrangement. A stack with an electrode of pure Fe, Co or Ni has collinear spin, and any other has no spin, even if it's magnetic. A barrier is the distance from the Fermi level to the film's band edge, extrapolated to its outermost cations along the straight line of the electrostatic potential at its middle's atoms, whose slope is the field. In a polar (001) fluorite that line is fitted with a tail from each face, which falls to 31% a plane, so its field is the one that the middle would have without the faces' distortions. These ideal interfaces miss our marks against measured ones, which are rough, oxidised and full of defects. Our 52 barriers with HSE06's edges are a mean of 0.6 eV (28%) off, counting three that we couldn't calculate as wholly wrong, and their changes between electrodes 0.47 eV (94%), with 71% of signs right. In GaN the Fermi level always came out too near the valence band, by up to 1.2 eV. In our own tests, HSE06 in the whole stack differed from its edges alone by a mean of 0.15 eV, and by up to 0.7 (25%). An electrode twice as thick moved two stacks' barriers by up to 0.07 eV (3%), and Quantum ESPRESSO matched VASP's PBEsol barriers to a mean of 0.01 eV (under 1%). Faces of nearly the same energy can have very different barriers, and the search can miss a lower one. Between HfO₂, Hf₀.₅Zr₀.₅O₂ and ZrO₂ on one electrode, beyond the usual shift between those films, 30% of the barriers differed by over 0.25 eV (14% of their mean), and the worst by 2.5 eV, which can reverse the change on switching. So such a difference may come from the face that was found, and not from the film or electrode."], "members": [{"member": "ending in PbO", "note": "It has doubts on the k-mesh and carriers that may spill into the film in r²SCAN+rVV10.", "r²SCAN+rVV10": 0.53, "PBEsol": 0.4, "LDA": 0.33, "RPBE": 0.46, "TASK": 0.7}, {"member": "ending in TiO₂", "note": "It has doubts on the k-mesh and spin. ", "r²SCAN+rVV10": -0.09, "PBEsol": -0.1, "LDA": -0.11, "RPBE": -0.09, "TASK": -0.09}], "agreement": {"margin": 0.05, "all methods": {"on_each_member's_sign": {"agree": 2, "disagree": 0}, "on_each_pair's_order": {"agree": 1, "disagree": 0}}, "PBEsol against r²SCAN+rVV10": {"on_each_member's_sign": {"agree": 2, "disagree": 0}, "on_each_pair's_order": {"agree": 1, "disagree": 0}, "mean_difference": -0.07, "mean_absolute_difference_as_percent_of_the_mean_size": 22.6, "mean_absolute_difference_in_changes_between_members_as_percent_of_their_mean_size": 19.4}, "LDA against r²SCAN+rVV10": {"on_each_member's_sign": {"agree": 2, "disagree": 0}, "on_each_pair's_order": {"agree": 1, "disagree": 0}, "mean_difference": -0.11, "mean_absolute_difference_as_percent_of_the_mean_size": 35.5, "mean_absolute_difference_in_changes_between_members_as_percent_of_their_mean_size": 29.0}, "RPBE against r²SCAN+rVV10": {"on_each_member's_sign": {"agree": 2, "disagree": 0}, "on_each_pair's_order": {"agree": 1, "disagree": 0}, "mean_difference": -0.035, "mean_absolute_difference_as_percent_of_the_mean_size": 11.3, "mean_absolute_difference_in_changes_between_members_as_percent_of_their_mean_size": 11.3}, "TASK against r²SCAN+rVV10": {"on_each_member's_sign": {"agree": 2, "disagree": 0}, "on_each_pair's_order": {"agree": 1, "disagree": 0}, "mean_difference": 0.085, "mean_absolute_difference_as_percent_of_the_mean_size": 27.4, "mean_absolute_difference_in_changes_between_members_as_percent_of_their_mean_size": 27.4}}}, {"quantity": "the upward polarisation in the film's middle, as a share of the bulk's at the same strain, after relaxing from the upward state", "methods_and_checks": ["Each is a shorted, periodic stack at 0 K, relaxed in r²SCAN+rVV10 in VASP from one domain, with interfaces that the learned potential PET-MAD proposed. The other methods are single points on that structure. The electrodes are strained onto the film, by amounts and in cells that can differ between members. An alloy is one ordered arrangement. A stack with an electrode of pure Fe, Co or Ni has collinear spin, and any other has no spin, even if it's magnetic. The barriers' changes on switching also miss our mark. Eight are a mean of 0.7 eV (130%) from measured ones, which is worse than guessing no change. SrRuO₃'s screening length on BaTiO₃ is 2.1 and 3.4 times two measured ones. An electrode twice as thick moved two stacks' changes by 0.05 eV (14 and 10%). Faces of nearly the same energy can have very different barriers, and the search can miss a lower one. Between HfO₂, Hf₀.₅Zr₀.₅O₂ and ZrO₂ on one electrode, beyond the usual shift between those films, 30% of the barriers differed by over 0.25 eV (14% of their mean), and the worst by 2.5 eV, which can reverse the change on switching. So such a difference may come from the face that was found, and not from the film or electrode."], "members": [{"member": "ending in PbO", "note": "It has doubts on the k-mesh and carriers that may spill into the film in r²SCAN+rVV10.", "r²SCAN+rVV10": 0.96}, {"member": "ending in TiO₂", "note": "It has doubts on the k-mesh and spin. ", "r²SCAN+rVV10": 0.93}]}, {"quantity": "the top electrode's electron barrier with the polarisation pointing away from it, less that with it pointing towards it, in eV", "methods_and_checks": ["Each is a shorted, periodic stack at 0 K, relaxed in r²SCAN+rVV10 in VASP from one domain, with interfaces that the learned potential PET-MAD proposed. The other methods are single points on that structure. The electrodes are strained onto the film, by amounts and in cells that can differ between members. An alloy is one ordered arrangement. A stack with an electrode of pure Fe, Co or Ni has collinear spin, and any other has no spin, even if it's magnetic. A barrier is the distance from the Fermi level to the film's band edge, extrapolated to its outermost cations along the straight line of the electrostatic potential at its middle's atoms, whose slope is the field. In a polar (001) fluorite that line is fitted with a tail from each face, which falls to 31% a plane, so its field is the one that the middle would have without the faces' distortions. A cubic electrode on a perovskite starts from one registry in both polarities, and otherwise each polarity has its own lowest interfaces. A change in their bonding can outweigh the imperfect screening, and reverse the sign. The barriers' changes on switching also miss our mark. Eight are a mean of 0.7 eV (130%) from measured ones, which is worse than guessing no change. SrRuO₃'s screening length on BaTiO₃ is 2.1 and 3.4 times two measured ones. An electrode twice as thick moved two stacks' changes by 0.05 eV (14 and 10%). Faces of nearly the same energy can have very different barriers, and the search can miss a lower one. Between HfO₂, Hf₀.₅Zr₀.₅O₂ and ZrO₂ on one electrode, beyond the usual shift between those films, 30% of the barriers differed by over 0.25 eV (14% of their mean), and the worst by 2.5 eV, which can reverse the change on switching. So such a difference may come from the face that was found, and not from the film or electrode."]}, {"quantity": "the top electrode's effective screening length, in Å", "methods_and_checks": ["Each is a shorted, periodic stack at 0 K, relaxed in r²SCAN+rVV10 in VASP from one domain, with interfaces that the learned potential PET-MAD proposed. The other methods are single points on that structure. The electrodes are strained onto the film, by amounts and in cells that can differ between members. An alloy is one ordered arrangement. A stack with an electrode of pure Fe, Co or Ni has collinear spin, and any other has no spin, even if it's magnetic. A barrier is the distance from the Fermi level to the film's band edge, extrapolated to its outermost cations along the straight line of the electrostatic potential at its middle's atoms, whose slope is the field. In a polar (001) fluorite that line is fitted with a tail from each face, which falls to 31% a plane, so its field is the one that the middle would have without the faces' distortions. The effective screening length is ε₀ times the barrier's change on switching, over the displacement field's. A cubic electrode on a perovskite starts from one registry in both polarities, and otherwise each polarity has its own lowest interfaces. A change in their bonding can outweigh the imperfect screening, and reverse the sign. The barriers' changes on switching also miss our mark. Eight are a mean of 0.7 eV (130%) from measured ones, which is worse than guessing no change. SrRuO₃'s screening length on BaTiO₃ is 2.1 and 3.4 times two measured ones. An electrode twice as thick moved two stacks' changes by 0.05 eV (14 and 10%). Faces of nearly the same energy can have very different barriers, and the search can miss a lower one. Between HfO₂, Hf₀.₅Zr₀.₅O₂ and ZrO₂ on one electrode, beyond the usual shift between those films, 30% of the barriers differed by over 0.25 eV (14% of their mean), and the worst by 2.5 eV, which can reverse the change on switching. So such a difference may come from the face that was found, and not from the film or electrode."]}, {"quantity": "the field along the polarisation, in MV/cm", "methods_and_checks": ["Each is a shorted, periodic stack at 0 K, relaxed in r²SCAN+rVV10 in VASP from one domain, with interfaces that the learned potential PET-MAD proposed. The other methods are single points on that structure. The electrodes are strained onto the film, by amounts and in cells that can differ between members. An alloy is one ordered arrangement. A stack with an electrode of pure Fe, Co or Ni has collinear spin, and any other has no spin, even if it's magnetic. A barrier is the distance from the Fermi level to the film's band edge, extrapolated to its outermost cations along the straight line of the electrostatic potential at its middle's atoms, whose slope is the field. In a polar (001) fluorite that line is fitted with a tail from each face, which falls to 31% a plane, so its field is the one that the middle would have without the faces' distortions. A cubic electrode on a perovskite starts from one registry in both polarities, and otherwise each polarity has its own lowest interfaces. A change in their bonding can outweigh the imperfect screening, and reverse the sign. The barriers' changes on switching also miss our mark. Eight are a mean of 0.7 eV (130%) from measured ones, which is worse than guessing no change. SrRuO₃'s screening length on BaTiO₃ is 2.1 and 3.4 times two measured ones. An electrode twice as thick moved two stacks' changes by 0.05 eV (14 and 10%). Faces of nearly the same energy can have very different barriers, and the search can miss a lower one. Between HfO₂, Hf₀.₅Zr₀.₅O₂ and ZrO₂ on one electrode, beyond the usual shift between those films, 30% of the barriers differed by over 0.25 eV (14% of their mean), and the worst by 2.5 eV, which can reverse the change on switching. So such a difference may come from the face that was found, and not from the film or electrode."]}]}